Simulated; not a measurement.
{"formula": "Ca3Mg2In9", "space_group": "Immm", "property": "orbital make-up of the electronic states", "method": {"name": "r²SCAN, with Löwdin's projections of the states", "program": "our DFT code", "known_error": "In our tests on 61 crystals, our DFT code and VASP agreed within 0.05 eV on a centre and 1 point on a share nine times in ten, but another choice of orbitals often changes a share by 10 to 60% of itself, and typically moves a centre by 0.1 eV, or by 0.3 for an early metal's d and 0.7 for a metal's p."}, "notes": ["Our DFT code projects the states on free atoms' orbitals, made orthogonal by Löwdin's method, and our own script averages over energy, so counts and shares are approximate.", "A shell's centre is the mean energy of the middle 80% of its filled states, over all its element's atoms, and its marks are the means around their 10% and 90% points. Its count includes its share of the bonds, so a formally empty shell has one too.", "Energies are from the Fermi level, and states are counted down to −17 eV. A shell may have gaps between its marks, so its centre is a mean and needn't be a level. Weight in a distant band can pull a mark far out, and the centre too.", "Densities of states are of both spins, and are converged to about 5%, except beside narrow peaks and in dips. Those at the Fermi level are averaged over about 0.1 eV, so beside a steep edge they take in its tail.", "The rest of the states lies in shells that aren't named, such as most elements' outer s, or in no orbital, as between the atoms. Most metals' empty p shells aren't projected on, so their neighbours' counts and shares take in part of that weight.", "The empty d shell of Ca is projected on for the shares, and not for the counts.", "The d shell of Ca is wide enough to take in part of the neighbours' states, so its weight at the Fermi level can be too high.", "These states are calculated without spin–orbit coupling, which would split In 5p."], "structure": {"cell": {"a": 4.702, "b": 10.96, "c": 14.155}, "sites": [["Ca", "2a", 0, 0, 0], ["Ca", "4i", 0, 0, 0.2953], ["Mg", "4h", 0, 0.1798, 0.5], ["In", "2d", 0.5, 0, 0.5], ["In", "8l", 0, 0.2897, 0.1478], ["In", "8l", 0, 0.3693, 0.3516]], "relaxed_in": "r²SCAN", "starting_structure": "a calculated one from the Alexandria database"}, "values": {"filled_shells": {"In 5s": {"electrons_per_atom": 1.2, "centre_eV": -5.87, "lower_mark_eV": -8.6, "upper_mark_eV": -1.9}, "In 5p": {"electrons_per_atom": 2.5, "centre_eV": -2.91, "lower_mark_eV": -6.9, "upper_mark_eV": -0.7}}, "states_at_the_fermi_level_per_eV_per_atom": 0.4, "mean_states_per_eV_per_atom_in_ranges_from_the_fermi_level": {"−1.5 to 0 eV": 0.36, "−0.3 to 0 eV": 0.36, "0 to 0.3 eV": 0.37, "0 to 1.5 eV": 0.44}, "shares_at_the_fermi_level_percent": {"In 5p": 53, "Ca 3d": 22, "In 5s": 16, "the rest": 10}, "states_at_the_fermi_level_per_eV_per_atom_of_its_element": {"Ca 3d": 0.4, "In 5s": 0.099, "In 5p": 0.32}}, "ground_state": {"method": "r²SCAN", "program": "our DFT code", "energy_above_hull_meV_per_atom": 36, "magnetic_order": "none"}, "notes_on_the_results": {"notes": ["Within 1.5 eV of the Fermi level the density of states, per eV and atom and averaged over about 0.1 eV, is highest (0.60) at +1.35 eV. Within 1.5 eV of the Fermi level it is lowest (0.26) at −0.65 eV."]}, "run_times": {"this_property": ["Our DFT code, r²SCAN single point with density of states, 2 runs (14 atoms, 8×8×8 k-mesh, 15×15×15 k-mesh for the density of states): 2.8 to 3.5 min each on 16 vCPUs (Intel Xeon).", "Of these, the runs added for the analysis of the shells (methods run: r²SCAN) used 45 vCPU-minutes.", "Of these, the runs added for the analysis of the Fermi level (methods run: r²SCAN) used 55 vCPU-minutes.", "A calculation may also rest on runs that weren't added for it."]}}